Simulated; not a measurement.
{"formula": "Y3Ag2In4", "space_group": "C2/m", "property": "relaxed structure and formation energy", "method": {"name": "r²SCAN", "program": "dft", "known_error": "On alloys and other crystals with few anions or none in our tests, it missed measured formation enthalpies by 0.05 eV per atom and volumes by 1.5% on average. Its competing phases and elements may have used any of our builds. Put on one zero, their energies agreed within 0.13 meV per atom in nine of ten, but about one magnetic run in fifty ended in another state."}, "notes": ["A learned potential took the relaxation's first steps, and DFT finished it. No distortion of lower symmetry was looked for, except any that an order of spins or orbitals brings, so the crystal may be unstable against one.", "The hull is built from a list of measured and predicted phases of these elements, in the same method. Most of those were relaxed by a learned potential and then loosely by DFT, which in a few left the potential's cell as it was.", "In our tests the cohesive energies of 22 transition metals missed by 0.4 eV per atom on average, and a compound carries its elements' errors in proportion.", "The states at the Fermi level are averaged over about 0.1 eV.", "A label such as Y1 counts that element's sites, in the structure's order.", "The formation energy is relative to hcp Y (ferromagnetic in r²SCAN, unlike the real metal; the moments lower that metal by about 40 meV per Y atom), fcc Ag and tetragonal In.", "Our list of phases has no other structure of this formula, so none was compared."], "caution": "Some of these results are doubtful; see the notes after them.", "structure": {"cell": {"a": 11.047, "b": 4.818, "c": 9.119, "beta": 116.13}, "sites": [["Y", "2a", 0, 0, 0], ["Y", "4i", 0.329, 0, 0.3457], ["Ag", "4i", 0.397, 0, 0.7271], ["In", "4i", 0.0387, 0, 0.3691], ["In", "4i", 0.2623, 0, 0.9202]], "relaxed_in": "r²SCAN", "before_relaxation": {"source": "a calculated one from the Alexandria database", "space_group": "C2/m", "cell": {"a": 11.091, "b": 4.871, "c": 9.169, "beta": 117.04}, "sites": [["Y", "2a", 0, 0, 0], ["Y", "4i", 0.3304, 0, 0.3427], ["Ag", "4i", 0.3959, 0, 0.7259], ["In", "4i", 0.0428, 0, 0.3726], ["In", "4i", 0.2642, 0, 0.9222]]}}, "values": {"formation_energy_eV_per_atom": -0.537, "energy_above_hull_meV_per_atom": 14, "cohesive_energy_eV_per_atom": 3.61, "band_gap_eV": 0.0, "states_at_fermi_level_per_eV_per_atom": 0.5, "unenhanced_sommerfeld_coefficient_mJ_per_K2_per_mol_of_atoms": 1.18, "density_g_per_cm3": 7.18, "volume_Å3_per_atom": 24.21, "magnetic_order": "ferromagnetic", "kind_of_order_is_decided_in_this_method": true, "net_moment_μB_per_formula_unit": 0.76, "dimensions_of_bonding": 3, "is_polar": false, "nearest_neighbours_Å": {"Ag–In": 2.76, "Y–In": 3.2, "Y–Ag": 3.22}, "neighbours": {"Y1": "8 In (2 at 3.20, 2 at 3.28 and 4 at 3.40 Å), 4 Ag at 3.29 Å and 2 Y at 3.61 Å", "Y2": "4 Ag (1 at 3.22, 2 at 3.32 and 1 at 3.37 Å), 8 In at 3.25 to 3.62 Å and 2 Y at 3.58 and 3.61 Å", "Ag": "3 In at 2.76 Å and 6 Y at 3.22 to 3.37 Å", "In1": "2 Ag at 2.76 Å, 2 In at 2.87 and 3.21 Å and 6 Y at 3.20 to 3.37 Å", "In2": "1 Ag at 2.76 Å, 3 In (2 at 2.89 and 1 at 3.21 Å) and 6 Y at 3.25 to 3.62 Å"}, "lowest_mixture_of_other_formulas": [{"formula": "Y2AgIn3", "space_group": "P3m1", "share_of_atoms": 0.667, "formation_energy_eV_per_atom": -0.57, "structure_is_by_analogy": true}, {"formula": "YAgIn", "space_group": "P-62m", "share_of_atoms": 0.333, "formation_energy_eV_per_atom": -0.513, "structure_is_by_analogy": true}], "energy_above_that_mixture_meV_per_atom": 14}, "notes_on_the_results": {"notes": ["The relaxed crystal is itself among the listed phases, one from Alexandria.", "DFT often gives a metal weak moments that the real one lacks, so this one's may not be real."]}, "run_times": {"relaxation_and_ground_state": ["The learned potential PET-MAD, first guess at the structure, which DFT may not use (9 atoms): 11 s on 4 vCPUs (Intel Xeon).", "r²SCAN single point, 2 runs (9 atoms): 11 s (192 k-points, light settings) and 15 s (48 k-points, spin-polarised) on 4 vCPUs (AMD EPYC).", "r²SCAN single point, 12 runs: from 8 s (9 atoms, 400 k-points) to 79 s (18 atoms, 96 k-points, spin-polarised, light settings) on 16 vCPUs (AMD EPYC), summing to 4.4 min.", "r²SCAN relaxation, 4 runs (9 atoms): from 11 s (192 k-points, 4 steps) to 34 s (192 k-points, spin-polarised, 5 steps) on 16 vCPUs (AMD EPYC), summing to 85 s.", "r²SCAN single point with band energies (9 atoms, 400 k-points, bands at 264 k-points, spin-polarised): 34 s on 16 vCPUs (AMD EPYC).", "Together these used 1.7 vCPU-hours."]}}